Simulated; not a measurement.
{"formula": "AgAuNb2S4", "space_group": "P-3m1", "property": "Bader charges", "method": {"name": "r²SCAN, with Bader's analysis of the density", "program": "our DFT code", "known_error": "In our tests on over 100 crystals, our DFT code's and VASP's mean charges of an element differed by 0.01 e in the median, and by about 0.3 e at most, in perchlorates, where our DFT code's match a calculation with all the electrons."}, "notes": ["Sites are numbered by element in the order of the structure's list, and are given only where an element's atoms differ by 0.05 e or more.", "A Bader charge is not an oxidation state: in a salt it's usually smaller, and in an alloy it also counts how the atoms share the space.", "Our own script averages the atoms' charges, and gives any maximum of the density on a bond between two like atoms of a non-metal or metalloid to those atoms.", "Electrons between the atoms, as in an electride, count as an atom's unless the density has a maximum there.", "The values leave out spin–orbit coupling.", "The remaining notes are on the crystal's structure and ground state.", "r²SCAN puts Cu's and Ag's filled d levels too high, so such a compound's gap is typically 0.6 to 1.1 eV too narrow, and can close."], "structure": {"cell": {"a": 3.35, "c": 15.596}, "sites": [["Ag", "1a", 0, 0, 0], ["Au", "1b", 0, 0, 0.5], ["Nb", "2d", "1/3", "2/3", 0.2524], ["S", "2c", 0, 0, 0.1534], ["S", "2c", 0, 0, 0.3512]], "relaxed_in": "r²SCAN", "starting_structure": "a calculated one from the Open Quantum Materials Database"}, "values": {"mean_charges_e": {"Ag": 0.32, "Au": 0.17, "Nb": 1.54, "S": -0.89}, "charges_of_unlike_sites_e": {"S1": -0.93, "S2": -0.85}, "mean_basin_volumes_Å3": {"Ag": 22.5, "Au": 23.3, "Nb": 13.2, "S": 19.9}}, "ground_state": {"method": "r²SCAN", "program": "our DFT code", "energy_above_hull_meV_per_atom": 0, "magnetic_order": "none"}, "run_times": {"this_property": ["Our DFT code, r²SCAN single point with Bader charges (8 atoms, 900 k-points): 36 s on 4 vCPUs (Intel Xeon)."]}}